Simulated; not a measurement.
{"formula": "Pd3InSb2", "space_group": "P2_1/m", "property": "electric field gradients and quadrupole couplings", "method": {"name": "r²SCAN", "program": "our DFT code", "known_error": "In our tests on 74 crystals, 83 quadrupole couplings of various elements lay typically 10% from the measured ones, and within 25% four times in five, though small ones can be far off."}, "notes": ["The gradients are for atoms at rest. Vzz is the tensor's principal value of largest size. A coupling is the size of eQVzz/h, for the isotope's tabulated quadrupole moment Q (Stone, IAEA, INDC(NDS)-0833, 2021). A site's number counts its element's sites in the structure's order.", "Spin–orbit coupling is left out, which can move the gradients at and beside In and Sb. In our tests it moved some heavy elements' by next to nothing, and Bi's in Bi₂Se₃ by over half."], "caution": "Some of these results are doubtful; see the notes after them.", "structure": {"cell": {"a": 6.239, "b": 3.847, "c": 9.966, "beta": 100.35}, "sites": [["Pd", "2e", 0.0894, 0.25, 0.1746], ["Pd", "2e", 0.2785, 0.25, 0.836], ["Pd", "2e", 0.311, 0.25, 0.507], ["In", "2e", 0.5327, 0.25, 0.2969], ["Sb", "2e", 0.7146, 0.25, 0.9588], ["Sb", "2e", 0.9451, 0.25, 0.628]], "relaxed_in": "r²SCAN", "starting_structure": "a calculated one from the Alexandria database"}, "values": {"sites": {"Pd1": {"Vzz_1e21_V_per_m2": -3.55, "asymmetry": 0.04, "isotope": "105Pd", "quadrupole_coupling_size_MHz": 56.6, "highest_NQR_line_MHz": 17.0}, "Pd2": {"Vzz_1e21_V_per_m2": -1.68, "asymmetry": 0.53, "isotope": "105Pd", "quadrupole_coupling_size_MHz": 26.9, "highest_NQR_line_MHz": 7.68}, "Pd3": {"Vzz_1e21_V_per_m2": -2.4, "asymmetry": 0.27, "isotope": "105Pd", "quadrupole_coupling_size_MHz": 38.2, "highest_NQR_line_MHz": 11.3}, "In": {"Vzz_1e21_V_per_m2": 5.02, "asymmetry": 0.97, "isotope": "115In", "quadrupole_coupling_size_MHz": 93.7, "highest_NQR_line_MHz": 14.4}, "Sb1": {"Vzz_1e21_V_per_m2": -5.98, "asymmetry": 0.71, "Vzz_axis": "at 69° to its shortest bond (to Pd)", "isotope": "121Sb", "quadrupole_coupling_size_MHz": 78.6, "highest_NQR_line_MHz": 21.8}, "Sb2": {"Vzz_1e21_V_per_m2": -11.7, "asymmetry": 0.62, "Vzz_axis": "towards a neighbouring Pd", "isotope": "121Sb", "quadrupole_coupling_size_MHz": 154, "highest_NQR_line_MHz": 43.3}}}, "ground_state": {"method": "r²SCAN", "program": "our DFT code", "energy_above_hull_meV_per_atom": 58, "magnetic_order": "none"}, "notes_on_the_results": {"notes": ["By Löwdin's projections, Sb1's p orbital along the axis of Vzz holds 1.13 electrons, and the two across it 1.07 each on average; Sb2's p orbital along the axis of Vzz holds 1.14 electrons, and the two across it 1.05 each on average. These counts move charge from anions to cations, so they compare only between sites with like neighbours, and to about 0.03 electron. In our tests an imbalance of under 0.2 electron followed the gradient poorly.", "The gradient at Pd1, Pd2 and Pd3 is what is left of large parts that cancel. In our repeats of gradients over 0.3 × 10²¹ V/m² that passed our other checks, our DFT code's and VASP's sizes differed by over a quarter at 3 of 36 sites of Pd and 12 of 55 of Pt.", "At Pd1, Pd2, Pd3 and In, a coarser mesh of k-points may change the gradient by up to a quarter, or by 0.04 × 10²¹ V/m² where it is small.", "Where the asymmetry is near 1, Vzz's sign and axis say little.", "The remaining notes are on the crystal's structure and ground state.", "The crystal lies 58 meV per atom above another structure of this formula, one from Alexandria in space group Cmcm."]}, "run_times": {"this_property": ["Our DFT code, r²SCAN single point with electric field gradients, 2 runs (12 atoms): 24 s (396 k-points) and 45 s (800 k-points) on 16 vCPUs (Intel Xeon).", "Our DFT code, r²SCAN single point (12 atoms, 396 k-points): 39 s on 16 vCPUs (Intel Xeon).", "Together these used 29 vCPU-minutes."]}}